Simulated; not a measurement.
{"formula": "C2H4F2O6Pb2S2", "space_group": "C2/c", "property": "refractive index and optical absorption", "method": {"name": "r²SCAN with spin–orbit coupling, by independent particles, with the shift that would give HSE06's gap without the coupling, and without excitons, local fields or phonons", "program": "dft", "known_error": "In our tests it missed 15 measured gaps of compounds of Tl, Pb or Bi by 0.4 eV on average, mostly too low, and eight refractive indices were 4% too high."}, "notes": ["Each transition is smeared by 0.1 eV, which limits how well an onset is placed.", "In our tests on five halides of Tl or Pb, HSE06's gap with the coupling was 0.4 to 1.0 eV narrower than the measured one.", "The remaining notes are on the crystal's structure and ground state.", "The gap in r²SCAN+rVV10 is typically 20 to 30% too narrow, by our tests.", "With spin–orbit coupling a gap in r²SCAN+rVV10 is usually too narrow, so it needn't be nearer the real one than the gap without."], "structure": {"cell": {"a": 21.542, "b": 4.591, "c": 8.784, "beta": 100.11}, "sites": [["Pb", "8f", 0.1942, 0.0184, 0.352], ["H", "8f", 0.025, 0.2532, 0.6153], ["H", "8f", 0.0288, 0.2532, 0.4139], ["C", "8f", 0.0269, 0.3902, 0.5146], ["O", "8f", 0.0969, 0.2431, 0.1904], ["O", "8f", 0.1024, 0.2481, 0.9156], ["O", "8f", 0.1506, 0.3573, 0.5823], ["S", "8f", 0.1, 0.424, 0.0543], ["F", "8f", 0.2478, 0.4606, 0.8751]], "relaxed_in": "r²SCAN+rVV10", "starting_structure": "a measured one from the Crystallography Open Database"}, "values": {"refractive_index_at_long_wavelengths": 1.81, "electronic_permittivity": 3.27, "refractive_index_at_589_nm": 1.84, "refractive_index_at_589_nm_by_polarisation": {"along b": 1.83, "nearly perpendicular to the ab plane": 1.84, "at 4° from a": 1.85}, "birefringence_at_long_wavelengths": 0.018, "birefringence_at_589_nm": 0.018, "abbe_number": 38, "onset_of_direct_absorption_at_1_per_μm_eV": 5.28, "onset_above_band_gap_eV": 0.04, "onset_of_direct_absorption_at_10_per_μm_eV": 5.33, "direct_absorption_at_589_nm_per_μm": 0, "efficiency_of_an_ideal_solar_cell_0.5_μm_thick_by_direct_absorption_percent": 0.0}, "ground_state": {"method": "r²SCAN+rVV10", "program": "dft", "energy_above_hull_meV_per_atom": 96, "magnetic_order": "none"}, "notes_on_the_results": {"notes": ["Every transition is moved up by 0.85 eV, which without the coupling would make the least direct gap 5.85 eV, as in HSE06. The coupling narrows r²SCAN's least direct gap by 0.57 eV, to 4.43 eV, which the shift makes 5.28 eV. It narrows r²SCAN's band gap by 0.59 eV, and the same change turns the 5.83 eV in HSE06 into 5.24 eV.", "Up to 12 eV, the mean ε₂, smoothed, has peaks of 2.7 at 6.3 eV, 3.8 at 8.1 eV and 3.6 at 10.1 eV.", "Without the coupling, by the same functional and shift, absorption would reach 1 per μm at 5.85 eV, which is 0.02 eV above its band gap of 5.83 eV; the index at 589 nm would be 1.82; the Abbe number would be 43.2; a film's efficiency would be 0.0%."]}, "run_times": {"this_property": ["r²SCAN single point (36 atoms, 25 k-points): 14 s on 4 vCPUs (AMD EPYC).", "r²SCAN single point (36 atoms, 120 k-points): 13 s on 16 vCPUs (AMD EPYC).", "r²SCAN single point with band energies, 3 runs (36 atoms, 25 k-points): from 10 s (bands at 30 k-points) to 23 s (bands at 76 k-points) on 16 vCPUs (AMD EPYC), summing to 46 s.", "HSE06 single point with band energies (36 atoms, 15 k-points, bands at 4 k-points): 33 s on 16 vCPUs (AMD EPYC).", "r²SCAN+SOC single point with band energies (36 atoms, 25 k-points, with a search for the band edges over many further k-points): 68 s on 16 vCPUs (AMD EPYC).", "r²SCAN+SOC single point with independent-particle optics (36 atoms, 64 k-points, 512-point k-mesh for the optics, 194 empty bands): 39 min on 32 vCPUs (AMD EPYC).", "r²SCAN single point with independent-particle optics, 2 runs (36 atoms, 97 empty bands): 3.0 min (64 k-points, 512-point k-mesh for the optics) and 9.4 min (48 k-points) on 16 vCPUs (AMD EPYC).", "Together these used 25 vCPU-hours."]}}